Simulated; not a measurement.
{"formula": "TiCu4", "space_group": "Pnma", "property": "plasma frequency and Fermi velocity", "method": {"name": "r²SCAN", "program": "The DFT code and BoltzTraP2 26.3.1", "known_error": "In our tests on 28 metals, its plasma frequencies missed the measured ones by 13% in the median and were mostly too high, most of all in the magnets Fe and FeSn, at 1.7 and 2.6 times the measured."}, "notes": ["BoltzTraP2 interpolated the bands from 384 irreducible k-points. The sums over the Fermi surface are at 300 K, without spin–orbit coupling. The plasma frequency is Drude's, unscreened. All electrons are taken to have one mean free path λ, which isn't calculated. Correlations that make electrons heavier are left out."], "values": {"plasma_frequency_eV": 3.29, "rms_fermi_velocity_1e5_m_per_s": 3.28, "resistivity_times_mean_free_path_1e-16_ohm_m2": 16.3, "lowest_plasma_frequency_eV": 3.0, "highest_plasma_frequency_eV": 3.78, "resistivity_times_mean_free_path_along_best_axis_1e-16_ohm_m2": 12.8, "resistivity_times_mean_free_path_along_worst_axis_1e-16_ohm_m2": 19.8}, "structure": {"cell": {"a": 4.481, "b": 4.296, "c": 12.811}, "sites": [["Ti", "4c", 0.1518, 0.25, 0.0969], ["Cu", "4c", 0.1519, 0.25, 0.2995], ["Cu", "4c", 0.1591, 0.25, 0.503], ["Cu", "4c", 0.1743, 0.25, 0.702], ["Cu", "4c", 0.181, 0.25, 0.8951]], "relaxed_in": "r²SCAN", "starting_structure": "a calculated one from the Materials Project"}, "ground_state": {"method": "r²SCAN", "program": "dft", "energy_above_hull_meV_per_atom": 0, "magnetic_order": "none"}, "notes_on_the_results": {"notes": ["The plasma frequency is 3.78 eV along b, 3.03 along c and 3.00 along a, with a root mean square of 3.29.", "The resistivity times λ is 12.8 × 10⁻¹⁶ Ω m² along b, 18.0 along a and 19.8 along c, with a harmonic mean of 16.3."]}, "run_times": {"this_property": ["r²SCAN single point with band energies, 5 runs (20 atoms, 196 k-points): from 33 s (bands at 70 k-points) to 1.8 min (bands at 384 k-points) on 16 vCPUs, summing to 4.5 min.", "BoltzTraP2, band interpolation and Boltzmann transport, 3 runs (20 atoms, 8 bands): from 2 s (70 irreducible k-points) to 2 s (384 irreducible k-points) on 4 vCPUs (AMD EPYC), summing to 6 s.", "Together these used 73 vCPU-minutes."]}}